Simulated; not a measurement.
{"formula": "La2Ru2Zn3", "space_group": "C2/m", "property": "electric field gradients and quadrupole couplings", "method": {"name": "r²SCAN", "program": "dft", "known_error": "In our tests on 74 crystals, 83 quadrupole couplings of various elements lay typically 10% from the measured ones, and within 25% four times in five, though small ones can be far off."}, "notes": ["The gradients are for atoms at rest. Vzz is the tensor's principal value of largest size. A coupling is the size of eQVzz/h, for the isotope's tabulated quadrupole moment Q (Stone, IAEA, INDC(NDS)-0833, 2021). A site's number counts its element's sites in the structure's order."], "caution": "Some of these results are doubtful; see the notes after them.", "values": {"sites": {"La": {"Vzz_1e21_V_per_m2": 3.49, "asymmetry": 0.62, "Vzz_axis": "at 43° to its shortest bond (to Ru)", "isotope": "139La", "quadrupole_coupling_size_MHz": 17.4, "highest_NQR_line_MHz": 3.57}, "Ru": {"Vzz_1e21_V_per_m2": 14.7, "asymmetry": 0.9, "isotope": "101Ru", "quadrupole_coupling_size_MHz": 163, "highest_NQR_line_MHz": 43.9}, "Zn1": {"Vzz_1e21_V_per_m2": 9.36, "asymmetry": 0.36, "isotope": "67Zn", "quadrupole_coupling_size_MHz": 27.6, "highest_NQR_line_MHz": 8.08}, "Zn2": {"Vzz_1e21_V_per_m2": 5.26, "asymmetry": 0.5, "isotope": "67Zn", "quadrupole_coupling_size_MHz": 15.5, "highest_NQR_line_MHz": 4.46}}}, "structure": {"cell": {"a": 9.889, "b": 4.046, "c": 7.662, "beta": 113.38}, "sites": [["La", "4i", 0.3649, 0, 0.2387], ["Ru", "4i", 0.3806, 0, 0.8], ["Zn", "2a", 0, 0, 0], ["Zn", "4i", 0.1558, 0, 0.4478]], "relaxed_in": "r²SCAN", "starting_structure": "a calculated one from the Open Quantum Materials Database"}, "ground_state": {"method": "r²SCAN", "program": "dft", "energy_above_hull_meV_per_atom": 39, "magnetic_order": "none"}, "notes_on_the_results": {"notes": ["At Ru, Zn1 and Zn2, a coarser mesh of k-points may change the gradient by up to a quarter, or by 0.04 × 10²¹ V/m² where it is small.", "Where the asymmetry is near 1, Vzz's sign and axis say little."]}, "run_times": {"this_property": ["r²SCAN single point with electric field gradients, 2 runs (7 atoms): 16 s (1,470 k-points) and 37 s (3,159 k-points) on 16 vCPUs (AMD EPYC)."]}}